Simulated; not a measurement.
{"formula": "CdIn4As4Se", "space_group": "R3m", "property": "point defect", "of": {"defect": "As on Se's site"}, "method": {"name": "HSE06 supercell at one k-point, with the atoms held where r²SCAN+rVV10 left them after a search in PBEsol, and corrected for its size", "program": "VASP 6.6.1, with our DFT code for the band gap and the permittivities, and pydefect 0.10.1 for the correction"}, "notes": ["Only the nearest neighbours are listed, so longer bonds may be left out.", "A shallow level's depth isn't the hybrid's own, since the model takes its mass and permittivity from the study in r²SCAN."], "caution": "Some of these results are doubtful; see the notes after them.", "structure": {"cell": {"a": 4.299, "c": 52.852}, "sites": [["Cd", "3a", 0, 0, 0], ["In", "3a", 0, 0, 0.1983], ["In", "3a", 0, 0, 0.3986], ["In", "3a", 0, 0, 0.5978], ["In", "3a", 0, 0, 0.7984], ["As", "3a", 0, 0, 0.049], ["As", "3a", 0, 0, 0.2484], ["As", "3a", 0, 0, 0.4488], ["As", "3a", 0, 0, 0.8486], ["Se", "3a", 0, 0, 0.6474]], "relaxed_in": "r²SCAN+rVV10", "starting_structure": "a calculated one, made by putting other elements into a structure from the Materials Project or the Crystallography Open Database and relaxing it with the learned potential PET-OMat"}, "values": {"host_band_gap_eV": 0.43, "stable_charges": [0, -1], "transition_levels": [{"charges": "0/-1", "above_valence_band_eV": 0.04, "below_conduction_band_eV": 0.39, "kind": "shallow acceptor"}]}, "ground_state": {"method": "r²SCAN+rVV10", "program": "our DFT code", "energy_above_hull_meV_per_atom": 8, "magnetic_order": "none"}, "notes_on_the_results": {"notes": ["Charges from +1 to −1 were calculated, in a supercell of 70 atoms whose images lie 11.4 Å apart. There, at one mean-value k-point, away from Γ, VASP relaxed ten defect structures with PBEsol, and then, with r²SCAN+rVV10, the best at each charge that the defect held. A relaxation stops, often at its first step in the second functional, once it is predicted to gain under 4 meV more in the first or 8 meV in the second, and that gain is counted. One that runs out of steps may have up to 50 meV left. The size correction (after Kumagai and Oba) uses a static permittivity of 12.9 to 13.0 by axis, from our DFT code's perturbation theory with r²SCAN. That functional gives this crystal a direct gap of only 0.16 eV, so the permittivity is a rough one, from a coarse k-mesh that avoids the points of high symmetry.", "VASP then ran HSE06 on two of the defect's structures and on the perfect cell, with the atoms held. Those are the states that were stable in r²SCAN or might become so, and the hybrid hasn't tested any other charge. The valence-band top is the perfect cell's highest level, moved by r²SCAN's step from its k-point to the true top, and the gap of 0.4 eV is HSE06's by our DFT code.", "As the Fermi level rises through the gap, the defect's charge goes from 0 to −1. (0/−1) is shallow: no deeper state of its hole was found, and a hydrogen-like model with a calculated band mass of 0.5 free-electron masses binds it by roughly 0.041 eV. No positive state was found to be stable in the gap.", "Counting from the valence-band top, the study from r²SCAN+rVV10's energies, in the same gap, has (0/−1) shallow, about 0.041 eV from the valence-band top by a hydrogen-like model.", "At a charge of −1, it has 1 In at 2.55 Å and 3 Cd at 2.58 Å, where Se had 1 In at 2.62 Å and 3 Cd at 2.68 Å.", "In HSE06 some of the charge is in a band at a charge of 0, so that state is left out.", "These further numbers aren't settled. A state at a charge of 0 isn't counted, since some of the charge is in a band. If it is counted, then by HSE06's own states, at 0 and −1, (0/−1) lies 0.01 eV above the valence-band top. The energy of so spread a hole depends on the cell. At its one k-point, the perfect crystal's highest filled level lies 0.19 eV below the valence-band top, and the hole gains up to 0.07 eV by exchange with itself.", "The remaining notes are on the crystal's structure and ground state.", "In r²SCAN+rVV10, a gap as narrow as this crystal's is often half the real one, or less."], "on_the_method": {"known_error": "This sort of defect wasn't checked systematically, but donors' levels deeper than 0.1 eV were 0.3 eV from measured ones on average, and anion vacancies' 0.5 eV."}}, "run_times": {"this_property": ["Our DFT code, r²SCAN single point, 2 runs (10 atoms): 9 s (49 k-points) and 22 s (169 k-points) on 4 vCPUs (AMD EPYC).", "Our DFT code, r²SCAN single point with band energies, 3 runs (10 atoms, 100 k-points): from 14 s (bands at 8 k-points) to 24 s (bands at 55 k-points) on 4 vCPUs (AMD EPYC), summing to 55 s.", "Our DFT code, HSE06 single point (10 atoms, 64 k-points): 96 s on 16 vCPUs (Intel Xeon).", "Our DFT code, HSE06 single point with band energies (10 atoms, 64 k-points, bands at 3 k-points): 1.9 min on 16 vCPUs (Intel Xeon 6975P-C).", "Our DFT code, r²SCAN single point with band energies (10 atoms, 100 k-points, bands at 4 k-points): 31 s on 4 vCPUs (Intel Xeon Platinum 8124M).", "Our DFT code, r²SCAN DFPT permittivity and Born charges with their ground state (10 atoms, 25 k-points): 6.9 min on 4 vCPUs (AMD EPYC).", "Our DFT code, r²SCAN DFPT Γ-point phonons with their ground state (10 atoms, 25 k-points): 43 min on 4 vCPUs (Intel Xeon Platinum 8488C).", "pydefect, finite-size charge corrections, 10 runs: 2 to 3 s each on 4 vCPUs (AMD EPYC), summing to 24 s.", "Its runs, timed or not, include those on the perfect crystal, and the semilocal search for the defect's structures."]}}